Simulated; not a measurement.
{"formula": "Cs2MnCl4", "space_group": "P2_1/m", "property": "relaxed structure and formation energy", "method": {"name": "r²SCAN+U+rVV10 (U = 1.7 eV on Mn)", "program": "dft", "known_error": "On oxides and halides with a U in our tests, it missed measured formation enthalpies by 0.03 eV per atom and volumes by 2% on average. Its competing phases and elements may have used any of our builds. Put on one zero, their energies agreed within 0.13 meV per atom in nine of ten, but about one magnetic run in fifty ended in another state."}, "notes": ["A learned potential took the relaxation's first steps, and DFT finished it. No distortion of lower symmetry was looked for, except any that an order of spins or orbitals brings, so the crystal may be unstable against one.", "The hull is built from a list of measured and predicted phases of these elements, in the same method. Most of those were relaxed by a learned potential and then loosely by DFT, which in a few left the potential's cell as it was.", "The energies of the metals with a U, and of O₂, F₂ and Cl₂, each have a shift that is fitted to measured formation enthalpies.", "A label such as Cs1 counts that element's sites, in the structure's order.", "The formation energy is relative to bcc Cs, Mn's fitted energy and Cl₂'s fitted energy.", "In our tests on five chlorides and bromides, the gap in r²SCAN with a U was up to 1.5 eV too narrow.", "r²SCAN+U+rVV10 can choose the wrong magnetic order, or give one to a crystal that really has none."], "caution": "Some of these results are doubtful; see the notes after them.", "values": {"formation_energy_eV_per_atom": -2.032, "energy_above_hull_meV_per_atom": 39, "band_gap_eV": 4.6, "gap_is_direct": true, "least_direct_gap_eV": 4.6, "density_g_per_cm3": 3.3, "volume_Å3_per_atom": 33.23, "magnetic_order": "antiferromagnetic", "kind_of_order_is_decided_in_this_method": false, "net_moment_μB_per_formula_unit": 0.0, "dimensions_of_bonding": 3, "is_polar": false, "nearest_neighbours_Å": {"Mn–Cl": 2.34, "Cs–Cl": 3.38}, "neighbours": {"Cs1": "10 Cl (8 at 3.45 to 3.72 and 2 at 4.28 Å) and 1 Mn at 4.14 Å [1 more Cl at 5.01 Å]", "Cs2": "9 Cl at 3.38 to 3.77 Å", "Mn": "4 Cl (3 at 2.34 and 1 at 2.40 Å) [MnCl₄ tetrahedron, angles 106 to 113°]", "Cl1": "1 Mn at 2.40 Å and 5 Cs at 3.46 to 3.77 Å", "Cl2": "1 Mn at 2.34 Å and 4 Cs (1 at 3.38, 1 at 3.45 and 2 at 3.66 Å)", "Cl3": "1 Mn at 2.34 Å and 5 Cs (4 at 3.47 to 3.72 and 1 at 4.28 Å)"}, "shortest_distances_of_other_pairs_Å": {"Cs–Mn": 3.81}, "lowest_mixture_of_other_formulas": [{"formula": "Cs3Mn2Cl7", "space_group": "I4/mmm", "share_of_atoms": 0.857, "formation_energy_eV_per_atom": -2.033, "structure_is_by_analogy": true}, {"formula": "CsCl", "space_group": "Pm-3m", "share_of_atoms": 0.143, "formation_energy_eV_per_atom": -2.285, "structure_is_from": "the Materials Project"}], "energy_above_that_mixture_meV_per_atom": 37}, "measured": ["Measured on Cs2MnCl4 (phase not stated): formation enthalpy -333.8 kcal/mol, or -2.068 eV/atom (298 K, solution calorimetry).", "Measured on Cs2MnCl4 (phase not stated): formation enthalpy -333.8 kcal/mol (298 K, solution calorimetry)."], "structure": {"cell": {"a": 6.923, "b": 7.254, "c": 9.939, "beta": 111.24}, "sites": [["Cs", "2e", 0.1453, 0.25, 0.3963], ["Cs", "2e", 0.3098, 0.25, 0.9753], ["Mn", "2e", 0.6737, 0.25, 0.7654], ["Cl", "2e", 0.84, 0.25, 0.0237], ["Cl", "2e", 0.9163, 0.25, 0.6517], ["Cl", "4f", 0.5457, 0.4924, 0.2941]], "relaxed_in": "r²SCAN+U+rVV10 (U = 1.7 eV on Mn)", "before_relaxation": {"source": "a calculated one from the Alexandria database", "space_group": "P2_1/m", "cell": {"a": 7.498, "b": 7.519, "c": 9.938, "beta": 109.2}, "sites": [["Cs", "2e", 0.1953, 0.25, 0.4196], ["Cs", "2e", 0.2991, 0.25, 0.9622], ["Mn", "2e", 0.7077, 0.25, 0.7844], ["Cl", "2e", 0.8602, 0.25, 0.0344], ["Cl", "2e", 0.9162, 0.25, 0.6516], ["Cl", "4f", 0.4972, 0.5048, 0.2744]]}}, "notes_on_the_results": {"notes": ["The lowest orders that were compared lie within 1 meV per magnetic atom of each other, so in this method the crystal would order only below about 10 K, if at all, unless other pairs of spins couple more strongly.", "The crystal lies 39 meV per atom above another structure of this formula, one from the Materials Project in space group I4/mmm. That structure has a formation energy of −2.071 eV per atom and 31.6 Å³ per atom, and is listed with 7 atoms in its primitive cell. On its own mesh of k-points, that structure's gap is 4.6 eV in r²SCAN+U+rVV10 (a full calculation may find another magnetic order, and a gap that differs by about 1 eV).", "The magnetic order is undecided, since the lowest states are too close to rank with confidence.", "The gap depends on the order: in r²SCAN+U+rVV10 and on the same k-points, another state, with a net moment of 5.0 μB per formula unit, has a gap that is 0.16 eV narrower.", "Occupations of the d shells' natural orbitals, out of 1 for each spin, with U = 1.7 eV on Mn: Mn, majority 1.00 × 2, 0.99 × 3 and minority 0.08 × 2, 0.07, 0.04 × 2.", "The band gap is direct, at Γ."]}, "run_times": {"relaxation_and_ground_state": ["The learned potential PET-OMat, first guess at the structure, which DFT may not use (14 atoms): 9 s on 4 vCPUs (AMD EPYC).", "r²SCAN+U+rVV10 single point, 17 runs (spin-polarised): from 8 s (28 atoms, 12 k-points, light settings) to 44 s (14 atoms, 90 k-points) on 16 vCPUs, summing to 6.0 min.", "r²SCAN+U+rVV10 single point, 4 runs (14 atoms, 24 k-points, spin-polarised, light settings): 28 to 52 s each on 4 vCPUs (Intel Xeon), summing to 2.5 min.", "r²SCAN+U+rVV10 relaxation, 2 runs (14 atoms, spin-polarised): 13 s (24 k-points, 2 steps) and 30 s (3×3×3 k-mesh, 7 steps) on 16 vCPUs (Intel Xeon).", "r²SCAN+U+rVV10 single point with band energies, 2 runs (14 atoms, 90 k-points, spin-polarised): 34 s (bands at 5 k-points) and 66 s (bands at 73 k-points) on 16 vCPUs (Intel Xeon).", "Together these used 2.4 vCPU-hours."]}}